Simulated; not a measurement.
{"formula": "RbLi2OsCl8", "space_group": "P-1", "property": "relaxed structure and formation energy", "method": {"name": "r²SCAN+rVV10", "program": "dft"}, "notes": ["The values with spin–orbit coupling rest on a further run, with no atom moved and the spins started along c. All the others leave it out.", "The hull is built from a list of measured and predicted phases of these elements, in the same method. Most of those were relaxed by a learned potential and then loosely by DFT, which in a few left the potential's cell as it was.", "In our tests the cohesive energies of 22 transition metals missed by 0.4 eV per atom on average, and a compound carries its elements' errors in proportion.", "A label such as Cl1 counts that element's sites, in the structure's order.", "The formation energy is relative to bcc Rb, bcc Li, hcp Os and Cl₂ molecules.", "Our list of phases has no other structure of this formula, so none was compared.", "Its gap is called direct or indirect in the zone of the magnetic cell, which is twice as large as the crystal's primitive cell and folds its bands.", "Without a U, the gap in r²SCAN+rVV10 of a compound with moments on an open d shell can be several times too narrow.", "With spin–orbit coupling a gap in r²SCAN+rVV10 is usually too narrow, so it needn't be nearer the real one than the gap without.", "The magnetic orders were compared without spin–orbit coupling, which is strong on Os, and can change which is lowest.", "r²SCAN+rVV10 can choose the wrong magnetic order, or give one to a crystal that really has none."], "structure": {"cell": {"a": 6.096, "b": 6.386, "c": 7.924, "alpha": 73.44, "beta": 84.17, "gamma": 83.48}, "sites": [["Rb", "1a", 0, 0, 0], ["Li", "2i", 0.467, 0.4775, 0.8327], ["Os", "1g", 0, 0.5, 0.5], ["Cl", "2i", 0.0724, 0.5356, 0.7734], ["Cl", "2i", 0.2123, 0.1732, 0.5507], ["Cl", "2i", 0.302, 0.6915, 0.3688], ["Cl", "2i", 0.4781, 0.2145, 0.0982]], "relaxed_in": "r²SCAN+rVV10", "before_relaxation": {"source": "a calculated one from the Alexandria database", "space_group": "P-1", "cell": {"a": 6.143, "b": 6.926, "c": 8.441, "alpha": 73.84, "beta": 84.02, "gamma": 84.72}, "sites": [["Rb", "1a", 0, 0, 0], ["Li", "2i", 0.4841, 0.492, 0.8311], ["Os", "1g", 0, 0.5, 0.5], ["Cl", "2i", 0.091, 0.5197, 0.7582], ["Cl", "2i", 0.2012, 0.1973, 0.5327], ["Cl", "2i", 0.3043, 0.6744, 0.3683], ["Cl", "2i", 0.4937, 0.2307, 0.0722]]}}, "values": {"formation_energy_eV_per_atom": -1.407, "energy_above_hull_meV_per_atom": 82, "cohesive_energy_eV_per_atom": 3.34, "band_gap_eV": 0.88, "gap_is_direct": true, "least_direct_gap_eV": 0.88, "density_g_per_cm3": 3.25, "volume_Å3_per_atom": 24.41, "magnetic_order": "antiferromagnetic", "kind_of_order_is_decided_in_this_method": true, "net_moment_μB_per_formula_unit": 0.0, "formation_energy_with_spin_orbit_eV_per_atom": -1.408, "band_gap_with_spin_orbit_eV": 0.74, "dimensions_of_bonding": 3, "is_polar": false, "nearest_neighbours_Å": {"Li–Cl": 2.25, "Os–Cl": 2.28, "Rb–Cl": 3.42}, "neighbours": {"Rb": "12 Cl at 3.42 to 3.85 Å [RbCl₁₂ cuboctahedron]", "Li": "4 Cl at 2.25 to 2.46 Å [LiCl₄, with angles of 103, 104, 114 and 127°]", "Os": "6 Cl (2 at 2.28, 2 at 2.32 and 2 at 2.33 Å) [OsCl₆ octahedron]", "Cl1": "1 Os at 2.33 Å, 1 Li at 2.46 Å and 2 Rb at 3.43 and 3.85 Å", "Cl2": "1 Os at 2.28 Å and 1 Rb at 3.57 Å", "Cl3": "1 Os at 2.32 Å, 1 Li at 2.42 Å and 1 Rb at 3.58 Å", "Cl4": "2 Li at 2.25 and 2.29 Å (77° apart) and 2 Rb at 3.42 and 3.60 Å"}, "shortest_distances_of_other_pairs_Å": {"Li–Li": 2.82, "Li–Os": 3.96}, "lowest_mixture_of_other_formulas": [{"formula": "RbOsCl6", "space_group": "C2/c", "share_of_atoms": 0.667, "formation_energy_eV_per_atom": -1.171, "structure_is_by_analogy": true}, {"formula": "LiCl", "space_group": "Fm-3m", "share_of_atoms": 0.333, "formation_energy_eV_per_atom": -2.126, "structure_is_from": "the Materials Project"}], "energy_above_that_mixture_meV_per_atom": 82}, "notes_on_the_results": {"notes": ["DFT reaches this structure both by itself and after a learned potential has taken the relaxation's first steps. No distortion of lower symmetry was looked for, except any that an order of spins or orbitals brings, so the crystal may be unstable against one.", "Through its 4 Cl, Li shares an edge with 1 Li, and corners with 2 Os. Through its 6 Cl, Os shares corners with 4 Li. That count leaves out Rb."], "on_the_method": {"known_error": "On compounds with a large volume per atom in our tests, it missed measured formation enthalpies by 0.06 eV per atom and volumes by 1.7% on average. Its competing phases and elements may have used any of our builds. Put on one zero, their energies agreed within 0.13 meV per atom in nine of ten, but about one magnetic run in fifty ended in another state."}}, "run_times": {"relaxation_and_ground_state": ["The learned potential PET-MAD, first guess at the structure, which DFT may not use (12 atoms): 11 s on 4 vCPUs (Intel Xeon).", "r²SCAN+rVV10 single point, 22 runs (spin-polarised): from 5 s (24 atoms, 24 k-points, light settings) to 29 s (24 atoms, 72 k-points) on 16 vCPUs, summing to 4.6 min.", "r²SCAN+rVV10 single point (12 atoms, 48 k-points, light settings): 16 s on 4 vCPUs (Intel Xeon).", "r²SCAN+rVV10 relaxation, 3 runs (12 atoms, spin-polarised): from 14 s (36 k-points, 2 steps) to 21 s (72 k-points, 6 steps) on 16 vCPUs (Intel Xeon), summing to 50 s.", "r²SCAN+rVV10 single point with band energies, 3 runs (24 atoms, spin-polarised): from 21 s (24 k-points, bands at 15 k-points) to 52 s (72 k-points, bands at 149 k-points) on 16 vCPUs (Intel Xeon), summing to 1.9 min.", "r²SCAN+rVV10+SOC single point with band energies, 2 runs (24 atoms, 24 k-points): 54 s (bands at 15 k-points) and 75 s (with a search for the band edges over many further k-points) on 16 vCPUs (Intel Xeon).", "Together these used 2.6 vCPU-hours."]}}